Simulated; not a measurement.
{"formula": "NdIr4B4", "space_group": "P4_2/n", "property": "plasma frequency and Fermi velocity", "method": {"name": "r²SCAN", "program": "Our DFT code and BoltzTraP2 26.3.1", "known_error": "In our tests on 28 metals, its plasma frequencies missed the measured ones by 13% in the median and were mostly too high, most of all in the magnets Fe and FeSn, at 1.7 and 2.6 times the measured."}, "notes": ["BoltzTraP2 interpolated the bands from 324 irreducible k-points. The sums over the Fermi surface are at 300 K, without spin–orbit coupling. The plasma frequency is Drude's, unscreened. All electrons are taken to have one mean free path λ, which isn't calculated. Correlations that make electrons heavier are left out.", "The remaining notes are on the crystal's structure and ground state.", "Nd is calculated as trivalent, with its 4f electrons held in the core, so their moment and levels are left out. Its PAW file is pslibrary's, regenerated with an added f projector that was set by agreement with VASP.", "The ground state's values with spin–orbit coupling are our DFT code's without it, plus the changes that VASP finds in r²SCAN, since our DFT code can't add it with our PAW files that hold 4f electrons in the core."], "structure": {"origin_choice": 2, "cell": {"a": 7.668, "c": 3.962}, "sites": [["Nd", "2a", 0.25, 0.25, 0.25], ["Ir", "8g", 0.0903, 0.6409, 0.1417], ["B", "8g", 0.0288, 0.9079, 0.1429]], "relaxed_in": "r²SCAN", "starting_structure": "a measured one from the Crystallography Open Database"}, "values": {"plasma_frequency_eV": 2.41, "rms_fermi_velocity_1e5_m_per_s": 3.35, "resistivity_times_mean_free_path_1e-16_ohm_m2": 30.5, "lowest_plasma_frequency_eV": 1.67, "highest_plasma_frequency_eV": 3.45, "resistivity_times_mean_free_path_along_best_axis_1e-16_ohm_m2": 16.7, "resistivity_times_mean_free_path_along_worst_axis_1e-16_ohm_m2": 52.1}, "ground_state": {"method": "r²SCAN", "program": "our DFT code", "energy_above_hull_meV_per_atom": 0, "magnetic_order_without_4f_moments": "none"}, "notes_on_the_results": {"notes": ["The plasma frequency is 1.67 eV in the ab plane and 3.45 along c, with a root mean square of 2.41. On their own k-mesh, these sums have 0.26 states per eV and atom at the Fermi level.", "The resistivity times λ is 52.1 × 10⁻¹⁶ Ω m² in the ab plane and 16.7 along c, with a harmonic mean of 30.5."]}, "run_times": {"this_property": ["Our DFT code, r²SCAN single point with band energies, 5 runs (18 atoms, 180 k-points): from 12 s (bands at 49 k-points) to 35 s (bands at 324 k-points) on 16 vCPUs, summing to 1.8 min.", "BoltzTraP2, band interpolation and Boltzmann transport, 3 runs (18 atoms, 6 bands): from 3 s (130 irreducible k-points) to 4 s (324 irreducible k-points) on 4 vCPUs (AMD EPYC), summing to 11 s.", "Together these used 30 vCPU-minutes."]}}